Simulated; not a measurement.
{"material": "HfO2 with Y on 6.25% of the cation sites and compensating vacancies on 1.56% of the O sites, as a (111) film at +1% biaxial strain", "wanted": "its permittivity, stiffness and piezoelectric constants", "series": ["Fluorite oxides with 2 Y on cation sites and 1 anion vacancy, in a cell of 32 formula units, as a (111) film at +1% strain: the host changes", "HfO2 with 2 X on cation sites and 1 anion vacancy, in a cell of 32 formula units, as a (111) film at +1% strain: the element X changes", "HfO2 with 2 Y on cation sites and 1 anion vacancy, in a cell of 32 formula units, as a (111) film: the strain changes"], "method": "Plane-wave PAW DFT in our DFT code, at 0 K, in a neutral periodic cell of 32 formula units, Hf30Y2O63, with a smooth cutoff centred at 570 eV (510 in HSE06). Structures were searched with the learned potential PET-MAD, and relaxed on the forces of r²SCAN+rVV10. The cations are in one fixed quasi-random arrangement. Vacancies and guest anions are on the lowest sites that a search of each stress-free phase found. The search for the tetragonal phase leans against forms in which Hf and Zr lose their eighth bond, so such a form can lie lower. The film is a bulk cell with no surfaces, whose plane is held at this strain from the same composition's stress-free polar phase (positive is tensile). It can stretch and shear out of that plane. The other phases are clamped to that plane, each in the lowest of the orientations that fit it best. One that wasn't found may last in an orientation that fits less well. Values in r²SCAN, PBEsol and LDA are each relaxed again in that functional, on its own lattice. Gaps are between the last filled and the first empty level on four k-points that include Γ, after a search for lower electronic states, and HSE06's are on the r²SCAN+rVV10 structures. Optical permittivities and Born charges are by perturbation theory, on k-points that our DFT code refines. The ions' harmonic response, the stiffness and the Berry phases are by finite differences on the k-point (¼, ¼, ¼).", "definitions": "Permittivities are relative and at fixed strain, stiffnesses are at fixed field, and piezoelectric constants are the proper ones. All are those of one domain, with no part from moving walls, hopping defects or a change of phase. Axes 1, 2 and 3 are x, y and z, which lie along or near each cell's a, b and c. In the polar phase a is the long axis, and c points along the polarisation as counted from the fluorite structure. The tetragonal phase has a cell like the fluorite's, and its fourfold axis is that of its largest shift, which is usually a. d33f is along the normal of the film, with the plane across it clamped. A mean is a third of the trace. Stiffnesses are the slopes of the stress in the strained state, and C13 is that of σ3. The effective polar frequency is that at which one vibration with all the Born charges' strength would give the ions' part of the permittivity. The shifts are means along axis 3, for a field or a strain along it, and linearity is tested only there. Coordinations are Hoppe's effective ones.", "known_errors": ["Mean errors of r²SCAN+rVV10 against measurements at room temperature, with marks that were set beforehand: monoclinic and polar fluorites' static permittivity, 17% on 4 values (mark 25%); bulk yttria-stabilised zirconia's static permittivity, 21% on 4 values (mark 20%) and 44% on 1 change with doping, which misses; doped tetragonal and cubic films' static permittivity, 41% on 6 values (mark 25%), which misses; yttria-stabilised zirconia's optical permittivity, 9% on 1 value (mark 10%).", "For HfO2 and its alloys alone, the sizes were off by these amounts: static permittivity −31 to +145% (8 values).", "For ZrO2 and its alloys alone, the sizes were off by these amounts: static permittivity −11 to +27% (6 values); optical permittivity +9% (1 value).", "Laboratories differ by up to about half on these permittivities. Stiffnesses, piezoelectric constants, strained films and uncompensated vacancies weren't checked against measurements.", "Against denser k-meshes, in one or two doped cells, the semilocal permittivities, stiffnesses and e33 moved by 0.2% at most, and the shears' e by under 2%, but the one k-point splits tetragonal HfO2's two equal principal values by up to 6%.", "In 16 polar cells VASP, along our DFT code's patterns of shifts, differed on average by 2.9% in the ions' part of ε33, 3.7% in e33 and 0.6% in C33.", "In 3 doped hafnias, the standard deviation between two or three quasi-random arrangements was 0 to 2% in the monoclinic phase's mean static permittivity, 1 to 5% in the polar one's, 18 to 39% in the tetragonal one's and 7 to 43% in e33.", "In 5 doped zirconias, the standard deviation between two or three quasi-random arrangements was 0 to 1% in the monoclinic phase's mean static permittivity, 1 to 10% in the polar one's, 2 to 7% in the tetragonal one's and 3 to 32% in e33."], "doubts": ["Some of these results are doubtful; see the notes after them."], "phases": {"polar orthorhombic (Pca2₁)": {"mean_static_permittivity": {"r²SCAN+rVV10": 22.1, "r²SCAN": 23.0, "PBEsol": 23.6, "LDA": 22.2}, "static_permittivity_normal_to_the_film": {"r²SCAN+rVV10": 21.2, "r²SCAN": 21.8, "PBEsol": 22.5, "LDA": 21.5}, "static_permittivity_11_22_33": {"r²SCAN+rVV10": [19.3, 23.5, 23.6], "r²SCAN": [19.8, 24.6, 24.6], "PBEsol": [20.6, 25.5, 24.7], "LDA": [19.5, 24.0, 23.2]}, "mean_optical_permittivity": {"r²SCAN+rVV10": 4.66, "r²SCAN": 4.63, "PBEsol": 5.06, "LDA": 5.08}, "e33_C_per_m2": {"r²SCAN+rVV10": -1.24, "r²SCAN": -1.18, "PBEsol": -1.16, "LDA": -1.23}, "e31_C_per_m2": {"r²SCAN+rVV10": -1.68, "r²SCAN": -2.07, "PBEsol": -1.62, "LDA": -1.21}, "e32_C_per_m2": {"r²SCAN+rVV10": -1.44, "r²SCAN": -1.49, "PBEsol": -1.38, "LDA": -1.3}, "e15_C_per_m2": {"r²SCAN+rVV10": -0.26, "r²SCAN": -0.35, "PBEsol": -0.25, "LDA": -0.14}, "e24_C_per_m2": {"r²SCAN+rVV10": 0.6, "r²SCAN": 0.58, "PBEsol": 0.65, "LDA": 0.7}, "d33f_pm_per_V": {"r²SCAN+rVV10": -1.13, "r²SCAN": -1.28, "PBEsol": -0.94, "LDA": -0.61}, "C11_C22_C33_GPa": {"r²SCAN+rVV10": [355, 390, 387], "r²SCAN": [326, 387, 386], "PBEsol": [340, 373, 371], "LDA": [381, 393, 388]}, "C23_C13_C12_GPa": {"r²SCAN+rVV10": [123, 103, 135], "r²SCAN": [121, 91, 123], "PBEsol": [121, 102, 132], "LDA": [130, 120, 151]}, "C44_C55_C66_GPa": {"r²SCAN+rVV10": [89, 78, 118], "r²SCAN": [87, 70, 112], "PBEsol": [82, 72, 111], "LDA": [87, 81, 120]}, "gap_eV": {"r²SCAN+rVV10": 3.86, "r²SCAN": 3.95, "PBEsol": 3.46, "LDA": 3.41, "HSE06": 4.98}, "lattice_constants_A": {"r²SCAN+rVV10": [5.263, 5.056, 5.093], "r²SCAN": [5.28, 5.068, 5.109], "PBEsol": [5.259, 5.054, 5.091], "LDA": [5.211, 5.014, 5.047]}, "what_explains_them_in_r²SCAN+rVV10": {"angles_deg": [90.7, 90.7, 90.7], "volume_per_cation_site_A3": 33.88, "density_g_per_cm3": 10.018, "by_element": {"Y": {"coordination": 6.3, "bond_A": 2.263, "bader_charge_e": 2.24, "mean_born_charge_e": 3.95, "shift_against_O_pm_per_MV_per_cm": 1.02, "shift_against_O_pm_per_percent_of_strain": -1.62}, "Hf": {"coordination": 6.6, "bond_A": 2.135, "bader_charge_e": 2.73, "mean_born_charge_e": 5.17, "shift_against_O_pm_per_MV_per_cm": 0.78, "shift_against_O_pm_per_percent_of_strain": -0.92}, "O": {"coordination": 3.4, "bond_A": 2.139, "bader_charge_e": -1.37, "mean_born_charge_e": -2.59}}, "mean_stress_in_the_plane_GPa": 3.8, "anions'_mean_polar_shift_A": 0.263, "vacancies'_and_guest_anions'_sites": [{"what": "anion vacancy", "bonded_sites": ["Hf", "Hf", "Y"], "nearest_dopant_A": 2.0}], "effective_polar_frequency_per_cm": 293, "ions'_part_of_the_permittivity_33": {"linear": 19.0, "between fields of ±1 MV/cm": 19.0}, "with_the_ions_clamped": {"e33_C_per_m2": 0.57, "C33_GPa": 433}, "ions'_part_of_e33_C_per_m2": {"linear": -1.81, "between strains of ±0.5%": -1.81}}}, "tetragonal (P4₂/nmc)": {"orientation": "It has its fourfold axis at about 55° to the film's normal.", "mean_static_permittivity": {"r²SCAN+rVV10": 49.4, "r²SCAN": 44.0, "PBEsol": 51.1, "LDA": 41.5}, "static_permittivity_normal_to_the_film": {"r²SCAN+rVV10": 30.5, "r²SCAN": 31.1, "PBEsol": 32.3, "LDA": 29.7}, "static_permittivity's_principal_values": {"r²SCAN+rVV10": [19.0, 36.9, 92.2], "r²SCAN": [19.3, 36.7, 76.2], "PBEsol": [20.2, 39.3, 93.6], "LDA": [20.0, 36.4, 68.2]}, "mean_optical_permittivity": {"r²SCAN+rVV10": 4.67, "r²SCAN": 4.64, "PBEsol": 5.07, "LDA": 5.11}, "gap_eV": {"r²SCAN+rVV10": 4.91, "r²SCAN": 4.89, "PBEsol": 4.36, "LDA": 4.32, "HSE06": 6.05}, "lattice_constants_A": {"r²SCAN+rVV10": [5.091, 5.082, 5.18], "r²SCAN": [5.099, 5.096, 5.206], "PBEsol": [5.087, 5.081, 5.173], "LDA": [5.049, 5.04, 5.112]}, "share_of_Hf_and_Zr_with_eight_bonds_of_those_that_vacancies_allow": {"r²SCAN+rVV10": 0.57, "r²SCAN": 0.53, "PBEsol": 0.61, "LDA": 0.57}, "what_explains_them_in_r²SCAN+rVV10": {"angles_deg": [89.4, 91.7, 92.4], "volume_per_cation_site_A3": 33.46, "density_g_per_cm3": 10.144, "by_element": {"Y": {"coordination": 7.5, "bond_A": 2.315, "bader_charge_e": 2.26, "mean_born_charge_e": 3.95, "shift_against_O_pm_per_MV_per_cm": 0.58}, "Hf": {"coordination": 6.5, "bond_A": 2.132, "bader_charge_e": 2.73, "mean_born_charge_e": 5.19, "shift_against_O_pm_per_MV_per_cm": 0.6}, "O": {"coordination": 3.3, "bond_A": 2.141, "bader_charge_e": -1.37, "mean_born_charge_e": -2.6}}, "mean_stress_in_the_plane_GPa": 1.1, "anions'_mean_tetragonal_shift_along_a_b_c_A": [0.01, 0.03, 0.26], "vacancies'_and_guest_anions'_sites": [{"what": "anion vacancy", "bonded_sites": ["Hf", "Hf", "Hf", "Hf"], "nearest_dopant_A": 4.1}], "effective_polar_frequency_per_cm": 184, "ions'_part_of_the_permittivity_33": {"linear": 15.0, "between fields of ±1 MV/cm": 15.1}}}, "monoclinic (P2₁/c)": {"orientation": "It has its long axis (when stress-free) at about 55° to the film's normal, its twofold axis at about 55° to the film's normal and the normal within its obtuse angle.", "mean_static_permittivity": {"r²SCAN+rVV10": 18.2, "r²SCAN": 18.4, "PBEsol": 19.0, "LDA": 18.2}, "static_permittivity_normal_to_the_film": {"r²SCAN+rVV10": 19.3, "r²SCAN": 19.6, "PBEsol": 20.0, "LDA": 19.1}, "static_permittivity's_principal_values": {"r²SCAN+rVV10": [16.0, 18.7, 19.9], "r²SCAN": [15.9, 19.2, 20.2], "PBEsol": [16.4, 19.8, 20.8], "LDA": [16.0, 18.8, 19.8]}, "mean_optical_permittivity": {"r²SCAN+rVV10": 4.68, "r²SCAN": 4.64, "PBEsol": 5.07, "LDA": 5.1}, "gap_eV": {"r²SCAN+rVV10": 3.91, "r²SCAN": 4.05, "PBEsol": 3.51, "LDA": 3.41, "HSE06": 5.02}, "lattice_constants_A": {"r²SCAN+rVV10": [5.085, 5.29, 4.935], "r²SCAN": [5.106, 5.301, 4.949], "PBEsol": [5.084, 5.291, 4.929], "LDA": [5.033, 5.251, 4.887]}, "what_explains_them_in_r²SCAN+rVV10": {"angles_deg": [89.7, 94.7, 90.1], "volume_per_cation_site_A3": 33.08, "density_g_per_cm3": 10.26, "by_element": {"Y": {"coordination": 6.2, "bond_A": 2.233, "bader_charge_e": 2.22, "mean_born_charge_e": 3.97, "shift_against_O_pm_per_MV_per_cm": 0.56}, "Hf": {"coordination": 6.6, "bond_A": 2.117, "bader_charge_e": 2.71, "mean_born_charge_e": 5.13, "shift_against_O_pm_per_MV_per_cm": 0.5}, "O": {"coordination": 3.4, "bond_A": 2.119, "bader_charge_e": -1.36, "mean_born_charge_e": -2.57}}, "mean_stress_in_the_plane_GPa": -5.6, "vacancies'_and_guest_anions'_sites": [{"what": "anion vacancy", "bonded_sites": ["Hf", "Hf", "Y"], "nearest_dopant_A": 2.0}], "effective_polar_frequency_per_cm": 338, "ions'_part_of_the_permittivity_33": {"linear": 14.0, "between fields of ±1 MV/cm": 14.0}}}}, "changes": {"from": "HfO2 with Y on 6.25% of the cation sites and compensating vacancies on 1.56% of the O sites, as a (111) film at 0% biaxial strain", "the polar phase's static permittivity normal to the film": {"r²SCAN+rVV10": 0.4, "r²SCAN": 0.3, "PBEsol": 0.4, "LDA": 0.5, "methods_agree_on_the_sign": "yes"}, "the polar phase's e33, in C/m²": {"r²SCAN+rVV10": 0.04, "r²SCAN": -0.03, "PBEsol": 0.04, "LDA": 0.11, "methods_agree_on_the_sign": "no"}, "the polar phase's d33 with its plane clamped, in pm/V": {"r²SCAN+rVV10": 0.63, "r²SCAN": 0.63, "PBEsol": 0.71, "LDA": 0.74, "methods_agree_on_the_sign": "yes"}, "the tetragonal phase's static permittivity normal to the film, with its fourfold axis at about 55° to the film's normal": {"r²SCAN+rVV10": -7.9, "r²SCAN": -10.1, "PBEsol": -8.4, "LDA": -2.9, "methods_agree_on_the_sign": "yes", "note": "In at least one method the other case's tetragonal cell is far from its pure phase."}}, "r²SCAN+rVV10_structure_of_the_polar_phase": {"cell_A": [[10.527, -0.058, -0.06], [-0.068, 10.111, -0.06], [-0.068, -0.058, 10.186]], "fractional_positions": {"Y": "0.9874 0.9944 0.9972; 0.7661 0.4874 0.7431", "Hf": "0.9843 0.9903 0.5018; 0.0180 0.7547 0.7482; 0.0189 0.7579 0.2487; 0.9839 0.4901 0.9997; 0.9843 0.4902 0.4971; 0.0158 0.2588 0.7500; 0.0168 0.2605 0.2497; 0.7661 0.9887 0.7459; 0.7685 0.9960 0.2549; 0.7395 0.7686 0.0183; 0.7358 0.7592 0.4982; 0.7667 0.4924 0.2503; 0.7344 0.2573 0.0016; 0.7343 0.2550 0.4979; 0.4830 0.9909 0.9980; 0.4823 0.9932 0.4971; 0.4965 0.7633 0.7402; 0.5143 0.7583 0.2484; 0.4859 0.4892 0.0041; 0.4870 0.4875 0.5043; 0.5158 0.2549 0.7503; 0.5161 0.2586 0.2492; 0.2605 0.9940 0.7506; 0.2664 0.9933 0.2488; 0.2347 0.7562 0.0001; 0.2325 0.7581 0.4982; 0.2690 0.4893 0.7517; 0.2687 0.4925 0.2531; 0.2330 0.2615 0.0042; 0.2336 0.2576 0.5005", "O": "0.8536 0.8466 0.8718; 0.8840 0.8527 0.6254; 0.8665 0.8572 0.3778; 0.8790 0.8525 0.1340; 0.9342 0.5947 0.8254; 0.8246 0.5933 0.5561; 0.9363 0.5892 0.3146; 0.8128 0.5895 0.0622; 0.8723 0.3447 0.8781; 0.8863 0.3524 0.6210; 0.8640 0.3567 0.3740; 0.8842 0.3610 0.1273; 0.9302 0.0875 0.8022; 0.8127 0.0839 0.5641; 0.9349 0.0932 0.3241; 0.8122 0.0965 0.0811; 0.6118 0.8599 0.8758; 0.6279 0.8902 0.6252; 0.6137 0.8920 0.3764; 0.6329 0.9010 0.1277; 0.5855 0.6452 0.5984; 0.6837 0.6614 0.3199; 0.5729 0.6582 0.0729; 0.6134 0.3896 0.8776; 0.6287 0.3809 0.6191; 0.6166 0.3960 0.3739; 0.6342 0.3931 0.1261; 0.6786 0.1484 0.8271; 0.5682 0.1533 0.5738; 0.6798 0.1595 0.3221; 0.5632 0.1604 0.0710; 0.3602 0.8576 0.8716; 0.3786 0.8604 0.6198; 0.3634 0.8565 0.3713; 0.3879 0.8570 0.1216; 0.4471 0.5924 0.8279; 0.3284 0.5987 0.5799; 0.4359 0.5945 0.3302; 0.3221 0.5928 0.0762; 0.3661 0.3566 0.8763; 0.3846 0.3564 0.6270; 0.3672 0.3577 0.3780; 0.3834 0.3568 0.1282; 0.4329 0.0864 0.8197; 0.3165 0.0928 0.5722; 0.4335 0.0923 0.3221; 0.3178 0.0895 0.0691; 0.1191 0.8851 0.8689; 0.1331 0.8943 0.6219; 0.1153 0.8942 0.3754; 0.1410 0.8873 0.1284; 0.1877 0.6541 0.8211; 0.0726 0.6567 0.5714; 0.1837 0.6576 0.3231; 0.0672 0.6605 0.0696; 0.1185 0.3948 0.8768; 0.1367 0.3950 0.6267; 0.1176 0.3940 0.3762; 0.1357 0.4027 0.1272; 0.1793 0.1570 0.8269; 0.0683 0.1601 0.5705; 0.1847 0.1598 0.3216; 0.0723 0.1720 0.0779"}}, "notes_on_the_results": {"doubts": ["In every method the tetragonal cell has distorted with the cell's own period, and only 53 to 61% of the Hf and Zr that could have eight bonds keep them. That can halve its permittivity."]}, "run_times": ["one phase's search with PET-MAD, and its r²SCAN+rVV10 relaxations in our DFT code, 3 runs (95 atoms): 756 to 1,658 s each on 4 vCPUs (AMD EPYC).", "one phase's search with PET-MAD, and its r²SCAN+rVV10 relaxations in our DFT code, 3 runs (95 atoms): 1,033 to 1,772 s each on 8 vCPUs (AMD EPYC).", "one phase's r²SCAN+rVV10 relaxations in our DFT code as a clamped film, with starts and steps from PET-MAD, 3 runs (95 atoms): 174 to 746 s each on 8 vCPUs (Intel Xeon).", "r²SCAN+rVV10 relaxations and responses to fields and strains, for 3 phases, in our DFT code (95 atoms): 3,679 s on 16 vCPUs (AMD EPYC).", "the phases relaxed again in r²SCAN, in our DFT code, with steps from PET-MAD (95 atoms): 214 s on 8 vCPUs (Intel Xeon).", "r²SCAN relaxations and responses to fields and strains, for 3 phases, in our DFT code (95 atoms): 2,723 s on 16 vCPUs (Intel Xeon 6975P-C).", "the phases relaxed again in PBEsol, in our DFT code, with steps from PET-MAD (95 atoms): 242 s on 8 vCPUs (Intel Xeon).", "PBEsol relaxations and responses to fields and strains, for 3 phases, in our DFT code (95 atoms): 2,314 s on 16 vCPUs (Intel Xeon).", "the phases relaxed again in LDA, in our DFT code, with steps from PET-MAD (95 atoms): 291 s on 8 vCPUs (Intel Xeon).", "LDA relaxations and responses to fields and strains, for 3 phases, in our DFT code (95 atoms): 967 s on 16 vCPUs (AMD EPYC).", "HSE06 single points in our DFT code, with a search for lower electronic states (95 atoms): 1,747 s on 16 vCPUs (Intel Xeon)."]}